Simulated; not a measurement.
{"title": "the first reaction of Cl₂ near the Si–Si back bond of (*Ge)(*Si)SiCl₂, on Si(100)-(2×1), with one Cl on each dimer atom (after 1 Cl₂)", "sort": "an etchant's first reaction at a bond", "process": "chemical etching, by neutral molecules or atoms in a vacuum, with no ions, light or solvent", "equation": "the surface + Cl₂(g) → Cl (held as an anion, with a Bader charge of -0.5, near the surface but with no covalent bond to it) + Cl (on its neighbour Si41 and the site's own Si49), with the surface's Si41–Si49 (the named bond) parted", "notation": "A star marks an atom that is bound to the rest of the solid, a dot a dangling bond, and (g) one molecule or atom in the gas.", "surface": "Si(100)-(2×1), with one Cl on each dimer atom. Ge took the place of one of the Si atoms that bind the reacting atom to the solid. The surface had already been through (*Ge)(*Si)(*SiCl)SiCl + Cl₂(g) → (*Ge)(*Si)SiCl₂ + *SiCl₂. Each earlier step gave the lowest such product that a search found, whatever its barrier.", "molecules": ["Cl₂, chlorine"], "method": {"slab": "The slab was cut from the bulk crystal, with 7 atomic layers and an H-capped back. The lowest 2 layers and their H are held. For this record DFT relaxed all but the 32 held atoms of the slab's 82 (GeSi₅₅H₁₆Cl₁₀), in a periodic cell of 10.87 by 10.87 Å at 90° (1.18 nm²) that is 27.5 Å high. The cell's sides and the held atoms' places were set beforehand, with our DFT code, another plane-wave PAW code.", "dft": "Plane-wave PAW DFT in VASP 6.6.1, with a cutoff of 500 eV, a 2×2 mesh of k-points shifted from Γ by 0.5 and 0.5 of a step, Gaussian smearing of 0.01 eV and a dipole correction. Each gas is one molecule in a box, at the same cutoff. The PAW datasets are VASP's Cl_h, Ge_GW, H_GW and Si, whose projectors are applied in real space on slabs. Structures were converged on r²SCAN+rVV10's own forces, to 0.03 eV/Å unless a doubt says otherwise, by our optimiser, in which a learned potential only chooses the next point. Each energy is then a single point from a fresh start, with its total moment held at a whole number. Where a closed shell on a slab had orbitals that polarise easily, or a narrow gap, a start with opposed moments was tried too, and a triplet if that won, if the gap was narrow or, in r²SCAN+rVV10, if one atom had filled and empty levels close together. A molecule with a small gap was tried at other total moments. Other methods began from r²SCAN+rVV10's moments, and on a slab kept an open shell's total. The lowest state is given, and that search can miss a lower one. The values in HSE06-D3(BJ), rev-vdW-DF2 and RPBE are such single points on r²SCAN+rVV10's structures, and not those methods' own minima or saddles. RPBE has no dispersion term, so can put a state that dispersion binds, as it does a large adsorbed molecule, far too high. Short launches in RPBE start each run, seed its spins, and print the charges of r²SCAN+rVV10's orbitals, which they then hold still. Their energies and forces, of which VASP can warn, aren't used. HSE06's exact exchange is on VASP's coarser grid (PRECFOCK = Fast), which by an estimate puts about 1% of such cases off by 0.02 to 0.05 eV, or over 10% of a small value.", "search": "Paths were searched with the potential PET-MAD (PET-MAD-S 1.6, learned from r²SCAN without spin), with D3(BJ) added. From 3 choices of reacting atoms it relaxed 131 poses with the bonds half made, tried to climb from 19 of them to saddles, and drove the bonds from 10 other starts, and found 10 paths, repeats included. The choices were of these sorts: end on; side on. 2 of the lowest paths were then tried in DFT. The record gives one that runs downhill from the gas if there is one, and otherwise the lowest, preferring those without side reactions. Each saddle has a negative curvature in DFT, and was followed down on both sides. A lower path, or another reaction altogether, may exist. Any barrier between the gas and the path's start wasn't searched for in DFT. Beside those counts, a second search from 40 new starts, with another learned potential, offered DFT no further path. Paths that begin after some other reaction were refused. That was so for 2 of the first search's tries, so another reaction may come first.", "clusters": "A value “on a cluster” is the slab's in HSE06-D3(BJ), plus the named method's less HSE06-D3(BJ)'s on H12Cl4GeSi5, which is cut from each structure around the reacting atoms, with H on its 12 cut bonds. A gas is its own cluster. Those runs are PySCF's, all-electron and scalar-relativistic (X2C), with density fitting and no counterpoise correction. The functionals are in x2c-TZVPPall with added diffuse functions, and the VV10 and rVV10 terms are evaluated on densities that were converged without them. Whatever the cluster leaves out, such as most of a molecule's binding by dispersion, stays the hybrid's. As a test of the cut, the change from r²SCAN+rVV10 to HSE06-D3(BJ) in the barrier differs by 0.05 eV between cluster and slab, or 5% of that value. In six steps of deposition, ωB97M-V's values on a cluster lay a mean 0.07 eV (6%) from its values on the whole slab in our DFT code, mostly binding more, and 0.19 eV (25%) for one adsorption.", "zero_point_terms": "They are harmonic, from the vibrations of 7 atoms at and around the reacting bonds, with all the others held. DFT's are from central differences of 0.03 Å, which soften the turning of an X–H, so that a free H₂'s or HF's reads up to about 200i cm⁻¹. "}, "known_errors": ["Where 17 saddles from the same search were set against experiments, mostly for small molecules on silicon and metals, r²SCAN+rVV10's energy from the gas was off by 0.38 eV on average (70% of their mean size), and too low in 16. Against seven measured activation energies of eliminations from silanes, halodisilanes and germanes in the gas, r²SCAN+rVV10 with zero-point terms was off by 0.18 eV on average (8%), and missed our mark on the changes between like reactions (0.28 eV off, or about 100% of their mean size). On those molecules ωB97M-V (7%) and CCSD(T) (5%) met our marks. The highest step of one atom's removal didn't predict the measured activation energies of eight whole etches of Si and SiO₂, and missed our mark. Three of those, all by halogens or their atoms, had a stage for which no path to a stable product was found, and the other five were off by 0.8 eV on average (about 80%). These checks, and any counts of repeated searches, are from calculations in our DFT code, another code. The quickest 26 of 28 steps that were searched afresh in both codes had the same sort of outcome, though in one a search found only a part of the path. Their r²SCAN+rVV10 barriers and other energies differed by a mean 0.018 eV (under 2%), and by at most 0.05 eV but for two reaction energies (0.13 and 0.28 eV), whose searches probably found different products. The other 2 weren't compared.", "In a random 44 steps with a whole barrier, a harder search from another seed moved that by a mean 0.04 eV (3%), and lowered no highest saddle by over 0.05 eV, but in two it found only a barrier 0.3 or 0.5 eV (5 or 48%) higher. Of eight with a partial or stray path, it lowered one by 1.05 eV (75% of those barriers' mean). Of 11 with no barrier, it gave a saddle in one. ", "Energies are electronic ones, extrapolated to no smearing, with no zero-point, thermal or entropy terms and no spin–orbit coupling. They hold for this slab and coverage, and the slab's size wasn't varied for this case.", "A surface that earlier steps prepared may not be in its lowest form. ", "Only this bond was searched, so the etchant may react more easily at another. "], "doubts": ["Some of these results are doubtful; see the notes after them."], "reacting_bonds": {"mechanism_searched": "A search for the cleavage of just this bond found no path from the whole etchant and surface. So this one asked only for one Cl–Cl bond's parting beside it, and the equation tells what followed.", "how_the_search_began": "end on", "bonds_to_break": ["Cl83–Cl84"], "pairs_that_the_search_drew_together": ["Si49–Cl83"]}, "outcome": "One saddle was found on the path.", "values": [{"quantity": "barrier", "definition": "The energy of the saddle less that of the path's start.", "eV": {"r²SCAN+rVV10": 0.87, "HSE06-D3(BJ)": 0.96, "rev-vdW-DF2": 0.72, "RPBE": 1.37, "ωB97M-V on a cluster": 1.14}, "agreement": "The slab's 3 methods with dispersion span 0.24 eV, or 28% of r²SCAN+rVV10's value.", "zero_point_term_to_add_eV": {"r²SCAN+rVV10": -0.01}}, {"quantity": "saddle's energy from the gas", "definition": "The energy of the saddle less that of the reactants apart. It's negative where the saddle lies below the gas's level.", "eV": {"r²SCAN+rVV10": 0.65, "HSE06-D3(BJ)": 0.75, "rev-vdW-DF2": 0.5, "RPBE": 1.51, "ωB97M-V on a cluster": 0.94}, "agreement": "The slab's 3 methods with dispersion agree on the sign, and span 0.25 eV, or 38% of r²SCAN+rVV10's value. RPBE, without dispersion, has the same sign as r²SCAN+rVV10.", "zero_point_term_to_add_eV": {"r²SCAN+rVV10": 0.0}}, {"quantity": "reverse barrier", "definition": "The energy of the saddle less that of the path's end.", "eV": {"r²SCAN+rVV10": 0.4, "HSE06-D3(BJ)": 0.27, "rev-vdW-DF2": 0.28, "RPBE": 0.16, "ωB97M-V on a cluster": 0.33}, "agreement": "The slab's 3 methods with dispersion span 0.13 eV, or 32% of r²SCAN+rVV10's value.", "zero_point_term_to_add_eV": {"r²SCAN+rVV10": -0.03}}, {"quantity": "largest rise", "definition": "Each method's own largest rise from one state to a later one, between the reactants and the products, among the states that it calculated. In r²SCAN+rVV10 it's from the path's start to the saddle.", "eV": {"r²SCAN+rVV10": 0.87, "HSE06-D3(BJ)": 0.96, "rev-vdW-DF2": 0.72, "RPBE": 1.51, "ωB97M-V on a cluster": 1.14}, "agreement": "The slab's 3 methods with dispersion span 0.24 eV, or 28% of r²SCAN+rVV10's value.", "zero_point_term_to_add_eV": {"r²SCAN+rVV10": -0.01}}, {"quantity": "adsorption energy", "definition": "The energy of the path's start less that of the reactants apart. It's negative where the gas binds, before it reacts. Only places near the reacting sites were searched.", "eV": {"r²SCAN+rVV10": -0.22, "HSE06-D3(BJ)": -0.21, "rev-vdW-DF2": -0.22, "RPBE": 0.14, "ωB97M-V on a cluster": -0.2}, "agreement": "The slab's 3 methods with dispersion agree on the sign, and span 0.01 eV, or 5% of r²SCAN+rVV10's value. RPBE, without dispersion, has the opposite sign to r²SCAN+rVV10.", "zero_point_term_to_add_eV": {"r²SCAN+rVV10": 0.01}}, {"quantity": "reaction energy", "definition": "The energy of the path's end less that of the reactants apart. It's negative where the step releases energy. The product is the minimum in which this path ends, and may not be the lowest.", "eV": {"r²SCAN+rVV10": 0.25, "HSE06-D3(BJ)": 0.48, "rev-vdW-DF2": 0.22, "RPBE": 1.35, "ωB97M-V on a cluster": 0.62}, "agreement": "The slab's 3 methods with dispersion agree on the sign, and span 0.26 eV, or 104% of r²SCAN+rVV10's value. RPBE, without dispersion, has the same sign as r²SCAN+rVV10.", "zero_point_term_to_add_eV": {"r²SCAN+rVV10": 0.03}}], "rate_constants": {"about": "log₁₀ of rates in s⁻¹ over one saddle at one site, by harmonic transition-state theory. Each takes its method's energies, and r²SCAN+rVV10's quantum vibrations of the atoms that the zero-point terms cover, with those under 50 cm⁻¹ raised to that. The spread is that of the methods with dispersion. It isn't the whole error, since tunnelling, other paths, anharmonic motion and the other atoms' entropy are left out. None is given where a barrier is too low for the theory, or from a molecule that the method binds by under 3kT. They haven't been checked against measurements, and aren't rates of growth or etching.", "tables": [{"of": "From the gas over the saddle. It's for a free site and an ideal gas at 1 Torr, and holds while adsorbed molecules mostly desorb again. None is given where they would mostly fill the site.", "rates": [{"celsius": 25, "log10_per_second": {"r²SCAN+rVV10": -9.1, "HSE06-D3(BJ)": -10.8, "rev-vdW-DF2": -6.7, "RPBE": -23.6, "ωB97M-V on a cluster": -14.1}, "spread_in_decades": 7.4}, {"celsius": 250, "log10_per_second": {"r²SCAN+rVV10": -4.1, "HSE06-D3(BJ)": -5.1, "rev-vdW-DF2": -2.7, "RPBE": -12.3, "ωB97M-V on a cluster": -6.9}, "spread_in_decades": 4.2}, {"celsius": 600, "log10_per_second": {"r²SCAN+rVV10": -1.3, "HSE06-D3(BJ)": -1.8, "rev-vdW-DF2": -0.4, "RPBE": -6.2, "ωB97M-V on a cluster": -3.0}, "spread_in_decades": 2.6}]}, {"of": "From the path's start over the saddle. The molecule can desorb instead, so this doesn't rank gases by how readily they react.", "rates": [{"celsius": 25, "log10_per_second": {"r²SCAN+rVV10": -2.7, "HSE06-D3(BJ)": -4.2, "rev-vdW-DF2": -0.2, "RPBE": null, "ωB97M-V on a cluster": -7.3}, "spread_in_decades": 7.1}, {"celsius": 250, "log10_per_second": {"r²SCAN+rVV10": 3.6, "HSE06-D3(BJ)": 2.7, "rev-vdW-DF2": 5.0, "RPBE": null, "ωB97M-V on a cluster": 1.0}, "spread_in_decades": 4.0}]}, {"of": "Backwards from the path's end over the saddle.", "rates": [{"celsius": 25, "log10_per_second": {"r²SCAN+rVV10": 6.2, "HSE06-D3(BJ)": 8.4, "rev-vdW-DF2": 8.1, "RPBE": 10.3, "ωB97M-V on a cluster": 7.5}, "spread_in_decades": 2.2}, {"celsius": 250, "log10_per_second": {"r²SCAN+rVV10": 9.0, "HSE06-D3(BJ)": 10.3, "rev-vdW-DF2": 10.1, "RPBE": 11.4, "ωB97M-V on a cluster": 9.7}, "spread_in_decades": 1.3}, {"celsius": 600, "log10_per_second": {"r²SCAN+rVV10": 10.6, "HSE06-D3(BJ)": 11.3, "rev-vdW-DF2": 11.2, "RPBE": 11.9, "ωB97M-V on a cluster": 11.0}, "spread_in_decades": 0.7}]}]}, "states": {"about": "All of these are r²SCAN+rVV10's, unless a key names another method. An atom's number is its place in the cell, and a bonded neighbour is any atom within about 1.3 times the sum of the covalent radii, which at a saddle can be a mere contact. Energies count from the surface before the step, with any arriving gas far away. An imaginary wavenumber is from DFT's curvature along a direction that the optimiser's model gave, so its size is roughly a lower limit. A slab's gap and edges are those of the whole thin slab at its k-points, surface states and underside included, so they aren't the material's own. Those points omit Γ, so they can overstate even the slab's gap, and serve only to compare states. Where a molecule has no bound empty level, its LUMO is a state of its box. The dipole is the whole cell's, and is positive where its positive end is on top. Bader's charges are left out where their basins were doubtful, and on a slab with covalent bonds between like atoms, where their signs can mislead. Hirshfeld's are on another scale, and are usually several times smaller. ", "in_order": [{"state": "the surface before the step", "is": "a minimum", "bonded_neighbours_Å": {"Si49": "Cl81 2.08, Cl73 2.13, Si41 2.39, Ge48 2.48"}, "hirshfeld_charges_e": {"Si49": 0.21}, "gap_eV": {"r²SCAN+rVV10": 1.49, "HSE06-D3(BJ)": 1.93}, "band_edges_from_the_vacuum_eV": {"r²SCAN+rVV10": {"highest_filled": -6.11, "lowest_empty": -4.62}, "HSE06-D3(BJ)": {"highest_filled": -6.42, "lowest_empty": -4.49}}, "dipole_e_Å": -0.61}, {"state": "the arriving gas", "is": "a molecule of Cl₂", "lengths_Å": {"Cl83–Cl84": 1.99}, "bonded_neighbours_Å": {"Cl83": "Cl84 1.99", "Cl84": "Cl83 1.99"}, "hirshfeld_charges_e": {"Cl83": 0.0, "Cl84": 0.0}, "homo_lumo_gap_eV": {"r²SCAN+rVV10": 3.5, "HSE06-D3(BJ)": 4.8}}, {"state": "the path's start", "is": "a minimum", "energy_eV": -0.22, "lengths_Å": {"Cl83–Cl84": 2.0, "Si49–Cl83": 4.32}, "bonded_neighbours_Å": {"Si49": "Cl81 2.08, Cl73 2.13, Si41 2.39, Ge48 2.48", "Cl83": "Cl84 2.00", "Cl84": "Cl83 2.00"}, "hirshfeld_charges_e": {"Si49": 0.21, "Cl83": -0.01, "Cl84": -0.01}, "gap_eV": {"r²SCAN+rVV10": 1.47, "HSE06-D3(BJ)": 1.91}, "dipole_e_Å": -0.65}, {"state": "the saddle", "is": "a saddle", "energy_eV": 0.65, "lengths_Å": {"Cl83–Cl84": 2.08, "Si49–Cl83": 2.65}, "bonded_neighbours_Å": {"Si49": "Cl81 2.08, Cl73 2.12, Cl83 2.65, Si41 2.49, Ge48 2.53", "Cl83": "Cl84 2.08, Si49 2.65", "Cl84": "Cl83 2.08"}, "hirshfeld_charges_e": {"Si49": 0.19, "Cl83": 0.07, "Cl84": -0.03}, "gap_eV": {"r²SCAN+rVV10": 0.84, "HSE06-D3(BJ)": 1.37}, "dipole_e_Å": -0.6}, {"state": "the path's end", "is": "a minimum", "energy_eV": 0.25, "lengths_Å": {"Cl83–Cl84": 2.65, "Si49–Cl83": 2.12}, "bonded_neighbours_Å": {"Si49": "Cl81 2.00, Cl73 2.06, Cl83 2.12, Ge48 2.46", "Cl83": "Si49 2.12, Si41 2.48", "Cl84": "none"}, "hirshfeld_charges_e": {"Si49": 0.26, "Cl83": 0.07, "Cl84": -0.42}, "gap_eV": {"r²SCAN+rVV10": 1.1, "HSE06-D3(BJ)": 1.51}, "dipole_e_Å": -1.2, "other_bonds_since_the_reactants": "Si41–Cl83 formed, and Si41–Si49 parted"}]}, "structures": {"about": "Positions in Å of the reacting groups and the atoms that hold them, with the vacuum along +z. The minima and saddles are r²SCAN+rVV10's. The slab is periodic in its plane, so two bonded atoms may be printed a cell apart.", "the path's start": "Si41 4.20 6.70 13.80; Ge48 1.35 4.17 13.87; Si49 2.60 5.76 15.31; Cl73 2.52 7.78 15.98; Cl81 1.86 5.05 17.12; Cl83 4.78 6.12 19.01; Cl84 3.95 4.76 20.20", "the saddle": "Si41 4.24 6.76 13.85; Ge48 1.41 4.19 13.89; Si49 2.63 5.75 15.46; Cl73 2.49 7.81 15.91; Cl81 1.70 5.18 17.23; Cl83 4.91 5.77 16.82; Cl84 5.24 5.40 18.83", "the path's end": "Si41 4.34 6.91 13.64; Ge48 1.40 4.11 13.95; Si49 2.32 5.47 15.78; Cl73 2.23 7.53 15.74; Cl81 1.59 5.05 17.59; Cl83 4.44 5.59 15.74; Cl84 5.14 5.03 18.24"}, "notes_on_the_results": {"doubts": ["The layer is crowded, with a Cl of the reacting atom 3.01 Å from another atom's, and the energies include that strain or its relief.", "By the path's end, Si41–Si49 parted too. The search didn't ask for that, and the energies include it."]}, "run_times": ["search for the lowest product with the learned potential PET-MAD and D3(BJ), 2 runs (82 to 84 atoms): 231 to 339 s each on 16 vCPUs (AMD EPYC).", "relaxations with the learned potential PET-MAD and D3(BJ) (82 atoms): 111 s on 8 vCPUs (AMD EPYC).", "search for the step's paths with the learned potential PET-MAD and D3(BJ), 2 runs (84 atoms): 1,771 to 3,282 s each on 16 vCPUs (AMD EPYC).", "starts for a second search with the learned potential PET-MAD and D3(BJ), 2 runs (84 atoms): 260 to 320 s each on 8 vCPUs (AMD EPYC).", "searches for saddles and their ends with a learned potential, and not DFT, 2 runs (84 atoms): 85 to 105 s each on one shared H100.", "single points of a molecule or a capped cluster in HSE06-D3(BJ), ωB97M-V, r²SCAN+rVV10, in a triple-zeta basis, in PySCF, 2 runs (2 to 20 atoms): 11 to 200 s each on 8 vCPUs (AMD EPYC, Intel Xeon).", "single points of a molecule or a capped cluster in HSE06-D3(BJ), ωB97M-V, r²SCAN+rVV10, in a triple-zeta basis, in PySCF, 3 runs (22 atoms): 201 to 247 s each on 16 vCPUs (AMD EPYC, Intel Xeon).", "search for open lines to the bond with the learned potential PET-MAD and D3(BJ) (84 atoms): 244 s on 16 vCPUs (Intel Xeon).", "search for an intact product with the learned potential PET-MAD and D3(BJ) (84 atoms): 471 s on 16 vCPUs (AMD EPYC)."]}